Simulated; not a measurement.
{"formula": "Ca5Au2", "space_group": "C2/c", "property": "relaxed structure and formation energy", "method": {"name": "r²SCAN", "program": "our DFT code", "known_error": "On alloys and other crystals with few anions or none in our tests, it missed measured formation enthalpies by 0.05 eV per atom and volumes by 1.5% on average. Its competing phases and elements may have used one too. Put on one zero, their energies agreed within 0.13 meV per atom in nine of ten, but about one magnetic run in fifty ended in another state."}, "notes": ["A learned potential took the relaxation's first steps, and DFT finished it. No distortion of lower symmetry was looked for, except any that an order of spins or orbitals brings, so the crystal may be unstable against one.", "The values with spin–orbit coupling rest on a further run, with no atom moved. All the others leave it out. In our tests on six compounds, our DFT code and VASP differed by 0.01 eV per atom on average in the coupling's effect on the formation energy.", "The hull is built from a list of measured and predicted phases of these elements, in the same method. Most of those were relaxed by a learned potential and then loosely by DFT, which in a few left the potential's cell as it was.", "In our tests the cohesive energies of 22 transition metals missed by 0.4 eV per atom on average, and a compound carries its elements' errors in proportion.", "The states at the Fermi level are averaged over about 0.1 eV.", "A label such as Ca1 counts that element's sites, in the structure's order.", "The formation energy is relative to fcc Ca and fcc Au.", "Our list of phases has no other structure of this formula, so none was compared."], "structure": {"cell": {"a": 16.781, "b": 6.917, "c": 7.717, "beta": 97.73}, "sites": [["Ca", "4e", 0, 0.0744, 0.25], ["Ca", "8f", 0.0911, 0.3945, 0.921], ["Ca", "8f", 0.2178, 0.0799, 0.3162], ["Au", "8f", 0.1107, 0.2087, 0.5817]], "relaxed_in": "r²SCAN", "before_relaxation": {"source": "a measured one from the Crystallography Open Database", "space_group": "C2/c", "cell": {"a": 16.857, "b": 6.809, "c": 7.746, "beta": 97.26}, "sites": [["Ca", "4e", 0, 0.0873, 0.25], ["Ca", "8f", 0.0918, 0.3906, 0.9209], ["Ca", "8f", 0.219, 0.0788, 0.3169], ["Au", "8f", 0.1093, 0.205, 0.5794]]}}, "values": {"formation_energy_eV_per_atom": -0.573, "energy_above_hull_meV_per_atom": 0, "cohesive_energy_eV_per_atom": 3.04, "band_gap_eV": 0.0, "states_at_fermi_level_per_eV_per_atom": 0.76, "unenhanced_sommerfeld_coefficient_mJ_per_K2_per_mol_of_atoms": 1.8, "density_g_per_cm3": 4.45, "volume_Å3_per_atom": 31.7, "magnetic_order": "none", "formation_energy_with_spin_orbit_eV_per_atom": -0.587, "band_gap_with_spin_orbit_eV": 0.0, "states_at_fermi_level_with_spin_orbit_per_eV_per_atom": 0.8, "dimensions_of_bonding": 3, "is_polar": false, "nearest_neighbours_Å": {"Ca–Au": 2.97}, "neighbours": {"Ca1": "4 Au at 3.10 Å and 6 Ca (2 at 3.62, 2 at 3.75 and 2 at 3.84 Å)", "Ca2": "3 Au (1 at 2.97, 1 at 3.01 and 1 at 3.62 Å, the nearest two 138° apart) and 6 Ca at 3.74 to 3.90 Å", "Ca3": "3 Au (1 at 3.04, 1 at 3.10 and 1 at 3.23 Å) and 10 Ca at 3.62 to 4.10 Å", "Au": "8 Ca (7 at 2.97 to 3.23 and 1 at 3.62 Å)"}, "lowest_mixture_of_other_formulas": [{"formula": "Ca7Au3", "space_group": "Pnma", "share_of_atoms": 0.714, "formation_energy_eV_per_atom": -0.596, "structure_is_by_analogy": true}, {"formula": "Ca3Au", "space_group": "Pnma", "share_of_atoms": 0.286, "formation_energy_eV_per_atom": -0.499, "structure_is_from": "the Materials Project"}], "energy_above_that_mixture_meV_per_atom": -5}, "measured": ["Measured at an unlisted temperature: a = 16.857 Å, b = 6.809 Å, c = 7.746 Å and β = 97.26° (Fornasini et al., Revue de Chimie Minerale 22, 791, 1985; COD 1510371). The relaxed volume is 0.6% larger. In the measured cell, the relaxed fractional coordinates put every atom within 0.09 Å of its measured place.", "Measured: volume 31.50 Å³/atom (diffraction)."], "notes_on_the_results": {"notes": ["The Ca₇Au₃ in the mixture lies 2 meV per atom below a measured form, which is in space group Pbca (COD 1510484).", "The relaxed crystal is itself among the listed phases, one from the Materials Project, and the Materials Project or the COD lists a sample in its space group.", "No lower state came from starting with parallel or opposed spins."]}, "run_times": {"relaxation_and_ground_state": ["Our DFT code, r²SCAN single point (14 atoms, 30 k-points, spin-polarised): 41 s on 4 vCPUs (AMD EPYC).", "Our DFT code, r²SCAN single point, 10 runs (14 atoms): from 8 s (90 k-points, light settings) to 51 s (90 k-points, spin-polarised, light settings) on 16 vCPUs (AMD EPYC), summing to 4.0 min.", "Our DFT code, r²SCAN relaxation (14 atoms, 100 k-points, 4 steps): 16 s on 16 vCPUs (AMD EPYC).", "Our DFT code, r²SCAN single point with band energies (14 atoms, 100 k-points, bands at 158 k-points): 34 s on 16 vCPUs (AMD EPYC).", "Our DFT code, r²SCAN single point with density of states (14 atoms, 48 k-points, 384-point k-mesh for the density of states): 22 s on 16 vCPUs (AMD EPYC).", "Our DFT code, r²SCAN+SOC single point with density of states (14 atoms, 48 k-points, 384-point k-mesh for the density of states): 69 s on 16 vCPUs (AMD EPYC).", "Together these used 1.7 vCPU-hours."]}}